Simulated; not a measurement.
{"formula": "Zr2BC", "space_group": "Cmcm", "property": "relaxed structure and formation energy", "method": {"name": "r²SCAN", "program": "dft", "known_error": "On alloys and other crystals with few anions or none in our tests, it missed measured formation enthalpies by 0.05 eV per atom and volumes by 1.5% on average. Its competing phases and elements may have used any of our builds. Put on one zero, their energies agreed within 0.13 meV per atom in nine of ten, but about one magnetic run in fifty ended in another state."}, "notes": ["A learned potential took the relaxation's first steps, and DFT finished it. No distortion of lower symmetry was looked for, except any that an order of spins or orbitals brings, so the crystal may be unstable against one.", "The hull is built from a list of measured and predicted phases of these elements, in the same method. Most of those were relaxed by a learned potential and then loosely by DFT, which in a few left the potential's cell as it was.", "In our tests the cohesive energies of 22 transition metals missed by 0.4 eV per atom on average, and a compound carries its elements' errors in proportion.", "The states at the Fermi level are averaged over about 0.1 eV.", "A label such as Zr1 counts that element's sites, in the structure's order.", "Our list of phases has no other structure of this formula, so none was compared."], "values": {"formation_energy_eV_per_atom": -0.886, "energy_above_hull_meV_per_atom": 66, "cohesive_energy_eV_per_atom": 7.18, "band_gap_eV": 0.0, "states_at_fermi_level_per_eV_per_atom": 0.33, "unenhanced_sommerfeld_coefficient_mJ_per_K2_per_mol_of_atoms": 0.78, "density_g_per_cm3": 6.31, "volume_Å3_per_atom": 13.5, "magnetic_order": "none", "dimensions_of_bonding": 3, "is_polar": false, "nearest_neighbours_Å": {"B–B": 1.89, "Zr–C": 2.29}, "neighbours": {"Zr1": "1 C at 2.29 Å, 6 B (2 at 2.50 and 4 at 2.53 Å) and 10 Zr at 3.16 to 3.43 Å", "Zr2": "5 C (1 at 2.29 and 4 at 2.37 Å), 1 B at 3.24 Å and 12 Zr at 3.25 to 3.43 Å", "B": "2 B at 1.89 Å (120° apart) and 6 Zr (2 at 2.50 and 4 at 2.53 Å)", "C": "6 Zr (2 at 2.29 and 4 at 2.37 Å)"}, "lowest_mixture_of_other_formulas": [{"formula": "Zr3C2", "space_group": "Fddd", "share_of_atoms": 0.625, "formation_energy_eV_per_atom": -0.885, "structure_is_from": "OQMD"}, {"formula": "ZrB2", "space_group": "P6/mmm", "share_of_atoms": 0.375, "formation_energy_eV_per_atom": -1.063, "structure_is_from": "the Materials Project"}], "energy_above_that_mixture_meV_per_atom": 66}, "structure": {"cell": {"a": 3.428, "b": 19.278, "c": 3.269}, "sites": [["Zr", "4c", 0, 0.0702, 0.25], ["Zr", "4c", 0, 0.3076, 0.25], ["B", "4c", 0, 0.4755, 0.25], ["C", "4c", 0, 0.1889, 0.25]], "relaxed_in": "r²SCAN", "before_relaxation": {"source": "a calculated one from the Alexandria database", "space_group": "Cmcm", "cell": {"a": 3.432, "b": 19.398, "c": 3.272}, "sites": [["Zr", "4c", 0, 0.0703, 0.25], ["Zr", "4c", 0, 0.3076, 0.25], ["B", "4c", 0, 0.4763, 0.25], ["C", "4c", 0, 0.1891, 0.25]]}}, "notes_on_the_results": {"notes": ["Through its 1 C, Zr1 shares corners with 5 Zr (Zr–C–Zr 92 to 180°). Through its 5 C, Zr2 shares edges with 8 Zr, and corners with 9 Zr (Zr–C–Zr 92 to 180°). That count leaves out B.", "The formation energy is relative to ω-Zr (lower in r²SCAN than its usual form), α-rhombohedral B and graphite.", "No lower state came from starting with parallel or opposed spins."]}, "run_times": {"relaxation_and_ground_state": ["The learned potential PET-MAD, first guess at the structure, which DFT may not use (8 atoms): 13 s on 4 vCPUs (AMD EPYC).", "r²SCAN single point, 8 runs (8 atoms): from 5 s (280 k-points, light settings) to 14 s (280 k-points, spin-polarised, light settings) on 4 vCPUs (AMD EPYC), summing to 80 s.", "r²SCAN single point, 4 runs (16 atoms, spin-polarised, light settings): from 10 s to 30 s (both of those: 140 k-points) on 16 vCPUs, summing to 73 s.", "r²SCAN relaxation (8 atoms, 336 k-points, 6 steps): 9 s on 16 vCPUs (AMD EPYC).", "r²SCAN single point with band energies (8 atoms, 384 k-points, bands at 345 k-points): 8 s on 16 vCPUs (AMD EPYC).", "Together these used 30 vCPU-minutes."]}}